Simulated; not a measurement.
{"formula": "TaMoO5", "space_group": "C2/c", "property": "electric field gradients and quadrupole couplings", "method": {"name": "r²SCAN+U (U = 2.7 eV on Mo)", "program": "dft", "known_error": "In our tests on 74 crystals, none a known magnet or with a U, 83 quadrupole couplings lay typically 10% from the measured ones, but small ones can be far off, and in four salts with nearly degenerate d orbitals Fe's Mössbauer splittings were mostly 1.6 to 3 times too large."}, "notes": ["The gradients are for atoms at rest. Vzz is the tensor's principal value of largest size. A coupling is the size of eQVzz/h, for the isotope's tabulated quadrupole moment Q (Stone, IAEA, INDC(NDS)-0833, 2021). A site's number counts its element's sites in the structure's order.", "Spin–orbit coupling is left out, which can move the gradients at and beside Ta. In our tests it moved some heavy elements' by next to nothing, and Bi's in Bi₂Se₃ by over half.", "The gradients are those of the magnetic state, whose order, uneven filling of the orbitals or slight distortion can give a site a gradient or an asymmetry that the structure's symmetry forbids. Where it makes a site's atoms differ, the largest is given. An NQR line leaves out the hyperfine field of that order, which would split it.", "The remaining notes are on the crystal's structure and ground state.", "The gap in r²SCAN+U may be too narrow, but a U on Mo or W can also open a gap in a crystal that is really a metal.", "r²SCAN+U can choose the wrong magnetic order, or give one to a crystal that really has none.", "A U can give moments to a compound with one d electron that really has none, as it does the metal SrVO₃, and VO₂, whose ions really pair."], "caution": "The crystal's structure or ground state is in some doubt; see the notes after the results.", "values": {"sites": {"Ta": {"Vzz_1e21_V_per_m2": 36.1, "asymmetry": 0.41, "isotope": "181Ta", "quadrupole_coupling_size_MHz": 2769, "highest_NQR_line_MHz": 583}, "Mo": {"Vzz_1e21_V_per_m2": 9.5, "asymmetry": 0.36, "isotope": "95Mo", "quadrupole_coupling_size_MHz": 5.05, "highest_NQR_line_MHz": 1.48}, "O1": {"Vzz_1e21_V_per_m2": -4.06, "asymmetry": 0.21, "Vzz_axis": "at 88° to its shortest bond (to Mo)", "isotope": "17O", "quadrupole_coupling_size_MHz": 2.51, "highest_NQR_line_MHz": 0.748}, "O2": {"Vzz_1e21_V_per_m2": 3.86, "asymmetry": 0.69, "Vzz_axis": "at 21° to its shortest bond (to Ta)", "isotope": "17O", "quadrupole_coupling_size_MHz": 2.39, "highest_NQR_line_MHz": 0.666}, "O3": {"Vzz_1e21_V_per_m2": -1.14, "asymmetry": 0.35, "Vzz_axis": "at 86° to its shortest bond (to Mo)", "isotope": "17O", "quadrupole_coupling_size_MHz": 0.705, "highest_NQR_line_MHz": 0.207}}}, "structure": {"cell": {"a": 8.416, "b": 6.228, "c": 7.149, "beta": 115.06}, "sites": [["Ta", "4e", 0, 0.4705, 0.25], ["Mo", "4a", 0, 0, 0], ["O", "4e", 0, 0.1411, 0.25], ["O", "8f", 0.0171, 0.3168, 0.9534], ["O", "8f", 0.2424, 0.0309, 0.6309]], "relaxed_in": "r²SCAN+U (U = 2.7 eV on Mo)", "starting_structure": "a calculated one from the Alexandria database"}, "ground_state": {"method": "r²SCAN+U", "program": "dft", "energy_above_hull_meV_per_atom": 58, "magnetic_order": "ferromagnetic", "kind_of_order_is_decided_in_this_method": false}, "notes_on_the_results": {"notes": ["By Löwdin's projections, O1's p orbital along the axis of Vzz holds 1.71 electrons, and the two across it 1.62 each on average; O2's p orbital along the axis of Vzz holds 1.57 electrons, and the two across it 1.69 each on average; O3's p orbital along the axis of Vzz holds 1.64 electrons, and the two across it 1.62 each on average. These counts move charge from anions to cations, so they compare only between sites with like neighbours, and to about 0.03 electron. In our tests an imbalance of under 0.2 electron followed the gradient poorly.", "The remaining notes are on the crystal's structure and ground state.", "The magnetic order is undecided, since the lowest states are too close to rank with confidence.", "The gap depends on the order: in r²SCAN+U and on the same k-points, another state, with opposed spins and no net moment, has a gap that is 0.33 eV wider.", "The electrons with a U may settle in several states, and this is the lowest that a search found in this cell."]}, "run_times": {"this_property": ["r²SCAN+U single point with electric field gradients (14 atoms, 288 k-points, spin-polarised): 22 s on 16 vCPUs (AMD EPYC).", "r²SCAN+U single point (14 atoms, 288 k-points, spin-polarised): 22 s on 16 vCPUs (AMD EPYC).", "Together these used 12 vCPU-minutes."]}}